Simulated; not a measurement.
{"formula": "LaSbS2Br2", "space_group": "P2_1/c", "property": "relaxed structure and ground state", "method": {"name": "vdW-DF2", "program": "VASP 6.6.1", "in_general": "The crystal is relaxed with density functional theory in VASP, a plane-wave PAW code, using vdW-DF2, a nonlocal van der Waals functional, with spin. DFT starts from a learned potential's guess (PET-MAD or PET-OMat) where that lies near the starting structure, and from the starting structure too where the guess goes far. A few collinear magnetic orders are tried wherever a moment survives, and the relaxation keeps the starting symmetry unless such an order lowers it. All this is at 0 K, for perfectly ordered crystals, without zero-point energy, spin–orbit coupling or a Hubbard U. VASP gives the energies, forces and stresses, and our own optimiser moves the atoms and the cell, with the stress corrected for the finite cutoff."}, "structure": {"cell": {"a": 8.997, "b": 9.59, "c": 18.171, "beta": 104.08}, "sites": [["La", "4e", 0.1137, 0.1392, 0.2375], ["La", "4e", 0.3777, 0.6341, 0.2562], ["Sb", "4e", 0.2249, 0.6559, 0.9436], ["Sb", "4e", 0.2289, 0.0403, 0.9513], ["S", "4e", 0.0232, 0.6539, 0.4443], ["S", "4e", 0.161, 0.6618, 0.8027], ["S", "4e", 0.1637, 0.0603, 0.8102], ["S", "4e", 0.4255, 0.653, 0.4462], ["Br", "4e", 0.0575, 0.6301, 0.1286], ["Br", "4e", 0.3385, 0.5548, 0.6609], ["Br", "4e", 0.342, 0.1715, 0.6668], ["Br", "4e", 0.4244, 0.1318, 0.366]], "relaxed_in": "vdW-DF2", "starting_structure": "a measured one from the Crystallography Open Database", "before_relaxation": {"space_group": "P2_1/c", "cell": {"a": 8.785, "b": 9.236, "c": 17.372, "beta": 104.09}, "sites": [["La", "4e", 0.1139, 0.1351, 0.2366], ["La", "4e", 0.3776, 0.6301, 0.2555], ["Sb", "4e", 0.2269, 0.6602, 0.946], ["Sb", "4e", 0.2304, 0.0446, 0.9536], ["S", "4e", 0.027, 0.6493, 0.4481], ["S", "4e", 0.1606, 0.666, 0.804], ["S", "4e", 0.1632, 0.0655, 0.8117], ["S", "4e", 0.4266, 0.6484, 0.448], ["Br", "4e", 0.0549, 0.6247, 0.1274], ["Br", "4e", 0.3385, 0.5607, 0.6593], ["Br", "4e", 0.3421, 0.1756, 0.6652], ["Br", "4e", 0.4224, 0.1276, 0.3679]]}}, "values": {"volume_Å3_per_atom": 31.68, "density_g_per_cm3": 4.23, "formation_energy_eV_per_atom": -1.438, "band_gap_eV": 1.97, "least_direct_gap_eV": 2.02, "magnetic_order": "none"}, "measured": ["Measured at an unlisted temperature: a = 8.785 Å, b = 9.236 Å, c = 17.372 Å and β = 104.09° (Gout et al., Journal of Solid State Chemistry 158, 218, 2001; COD 1526152). The relaxed volume is 11.2% larger. In the measured cell, the relaxed fractional coordinates put every atom within 0.08 Å of its measured place."], "notes_on_the_results": {"notes": ["Relaxed LaSbS₂Br₂: space group P2_1/c, 48 atoms in the primitive cell, 31.68 Å³ per atom, 4.23 g/cm³", "Neighbours: La1 has 5 S at 3.07 to 3.24 Å and 4 Br (2 at 3.18, 1 at 3.23 and 1 at 3.30 Å). La2 has 3 S (1 at 3.01, 1 at 3.02 and 1 at 3.38 Å) and 6 Br at 3.17 to 3.42 Å [LaS₃Br₆ tricapped trigonal prism]. Sb1 and Sb2 have 3 S at 2.49 to 2.61 Å [SbS₃ trigonal pyramid]. S1 and S4 have 2 Sb at 2.56 to 2.61 Å (91 to 92° apart) and 1 La at 3.24 to 3.38 Å. S2 and S3 have 1 Sb at 2.49 Å and 3 La at 3.01 to 3.16 Å. Br1 and Br4 have 2 La at 3.17 to 3.23 Å (88 to 92° apart). Br2 has 3 La (1 at 3.19, 1 at 3.30 and 1 at 3.42 Å). Br3 has 3 La (1 at 3.17, 1 at 3.23 and 1 at 3.33 Å). The shortest Sb–Sb distance is 3.69 Å.", "The strongest bonds, judged by their lengths, form layers, and the shortest contact between those is Sb–S at 3.39 Å.", "Formation energy: −1.438 eV per atom, from double hcp La (space group P6_3/mmc), rhombohedral Sb (space group R-3m), orthorhombic S₈ (space group Fddd) and solid Br₂ (space group Cmce).", "Magnetism: no moments survive from a start with parallel spins.", "Band gap (vdW-DF2): 1.97 eV, indirect, from a point near k = (0.5, 0.25, 0) to a point near k = (0.19, 0, −0.47). The least direct gap is 2.02 eV, at a point near k = (0.2, 0.01, −0.57). Here k is in the reciprocal axes of the conventional cell."]}, "run_times": {"this_calculation": ["The learned potential PET-MAD, first guess at the structure, which DFT may not use (48 atoms): 16 s on 4 vCPUs (AMD EPYC).", "VASP, vdW-DF2 single point (48 atoms, 4 k-points, spin-polarised, light settings): 19 min on 32 vCPUs (Intel Xeon).", "The learned potential PET-OMat, finite-difference Hessian to precondition DFT's relaxation, 2 runs (48 atoms): 14 to 24 s each on 4 vCPUs (Intel Xeon).", "VASP, vdW-DF2 relaxation, 2 runs (48 atoms): 59 min (4 k-points, 9 steps) and 87 min (16 k-points, 3 steps) on 32 vCPUs (AMD EPYC).", "VASP, vdW-DF2 single point with band energies (48 atoms, 9 k-points, bands at 121 k-points): 3.2 h on 32 vCPUs (AMD EPYC).", "Together these used 190 vCPU-hours."]}}